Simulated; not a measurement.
{"formula": "BaGaN", "space_group": "C2/m", "property": "band gap", "method": {"name": "HSE06, without phonons or spin–orbit coupling", "program": "dft", "known_error": "In our tests HSE06 left no gap in two magnets that are measured to have one of about 1 eV or more."}, "notes": ["The calculation keeps the crystal's symmetry, so it could miss a gap that needs orbitals or charges to order, or atoms to pair."], "caution": "The crystal's structure or ground state is in some doubt; see the notes after the results.", "structure": {"cell": {"a": 7.66, "b": 4.307, "c": 8.79, "beta": 102.98}, "sites": [["Ba", "4i", 0.0803, 0, 0.3043], ["Ga", "4i", 0.3347, 0, 0.9997], ["N", "4i", 0.4205, 0, 0.4646]], "relaxed_in": "r²SCAN", "starting_structure": "a calculated one from the Alexandria database"}, "values": {"band_gap_eV": 0.0, "sizes_of_the_largest_moments_within_atomic_spheres_μB": {"N": 0.22}}, "ground_state": {"method": "r²SCAN", "program": "dft", "energy_above_hull_meV_per_atom": 53, "band_gap_eV": 0.0, "magnetic_order": "antiferromagnetic"}, "notes_on_the_results": {"notes": ["The remaining notes are on the crystal's structure and ground state.", "Learned potentials relaxed some other structures of this formula and put them higher, and DFT didn't calculate them, so one may still be lower.", "Only some starts reach its moments, and DFT often gives such a metal moments that the real one lacks, so this one's may not be real."]}, "run_times": {"this_property": ["HSE06 single point with band energies (12 atoms, 72 k-points, bands at 8 k-points, spin-polarised): 14 min on 16 vCPUs (AMD EPYC)."]}}